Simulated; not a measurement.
{"formula": "ErAu2", "space_group": "I4/mmm", "property": "relaxed structure and ground state", "method": {"name": "r²SCANh", "program": "our DFT code", "in_general": "The crystal is relaxed with density functional theory in our DFT code, a plane-wave PAW code, using r²SCANh, a hybrid of r²SCAN with a tenth of exact exchange, with spin. DFT starts from a learned potential's guess (PET-MAD or PET-OMat) where that lies near the starting structure, and from the starting structure too where the guess goes far. A few collinear magnetic orders are tried wherever a moment survives, and the relaxation keeps the starting symmetry unless such an order lowers it. All this is at 0 K, for perfectly ordered crystals, without zero-point energy, spin–orbit coupling, a Hubbard U or long-range dispersion forces. Here r²SCAN relaxes each crystal first and searches its magnetic orders. r²SCANh then relaxes it again on a coarser k-mesh, and its energy is corrected to the usual mesh by the change that r²SCAN shows between the two. That leaves an error of about 2 meV per atom in an insulator, and up to 20 in a metal. Where both functionals give a crystal no moments and a gap of over 0.15 eV, and r²SCAN shows that the coarser mesh displaces its structure, that is corrected in the same way.", "caveats": ["Holding 4f in the core can leave false steps in formation energy against La and Lu, which keep it in the valence. We haven't measured them in r²SCANh. A frozen 4f shell overstates the lanthanides' contraction. In our r²SCAN tests against measured cells, insulators' volumes were typically 2% too large with Pr or Nd and 1 to 2% too small with Dy to Tm, against 0.5% too large with Y, La or Lu.", "Our PAW files hold the 4f electrons of Er in the core, as those of a trivalent ion, so its 4f moments and levels are left out unless a method treats that shell by name."]}, "notes": ["Er is calculated as trivalent, with its 4f electrons held in the core, so their moment and levels are left out. Its PAW file is pslibrary's, regenerated by Quantum ESPRESSO 7.5's atomic code with an added f projector that was set by agreement with VASP.", "Holding 4f in the core can leave false steps in formation energy against La and Lu, which keep it in the valence. We haven't measured them in r²SCANh. A frozen 4f shell overstates the lanthanides' contraction. In our r²SCAN tests against measured cells, insulators' volumes were typically 2% too large with Pr or Nd and 1 to 2% too small with Dy to Tm, against 0.5% too large with Y, La or Lu.", "r²SCANh began from r²SCAN's result, and ran on a coarser k-mesh. Its energy is corrected to the usual mesh by the change that r²SCAN shows between the two, which in a metal leaves it uncertain by 5 to 20 meV per atom."], "values": {"volume_Å3_per_atom": 20.12, "density_g_per_cm3": 15.44, "band_gap_eV": 0.0, "magnetic_order_without_4f_moments": "none"}, "structure": {"cell": {"a": 3.678, "c": 8.925}, "sites": [["Er", "2a", 0, 0, 0], ["Au", "4e", 0, 0, 0.3354]], "relaxed_in": "r²SCANh", "starting_structure": "a measured one from the Crystallography Open Database", "before_relaxation": {"space_group": "I4/mmm", "cell": {"a": 3.662, "c": 8.92}, "sites": [["Er", "2a", 0, 0, 0], ["Au", "4e", 0, 0, 0.333]]}}, "measured": ["Measured at an unlisted temperature: a = 3.662 Å and c = 8.920 Å (Atoji, The Journal of Chemical Physics, 1972; COD 1510393). The relaxed volume is 0.9% larger. In the measured cell, the relaxed fractional coordinates put every atom within 0.03 Å of its measured place."], "notes_on_the_results": {"notes": ["Relaxed ErAu₂: space group I4/mmm, 3 atoms in the primitive cell, 20.12 Å³ per atom, 15.44 g/cm³", "Neighbours: Er has 10 Au at 2.99 Å and 4 Er at 3.68 Å. Au has 5 Au (1 at 2.94 and 4 at 3.01 Å) and 5 Er at 2.99 Å.", "Formation energy: −0.980 eV per atom, from hcp Er (space group P6_3/mmc) and fcc Au (space group Fm-3m).", "Magnetism: no moments. Er's 4f moment is left out, since its 4f electrons are held in the core. No lower state with moments came from a search in r²SCAN.", "r²SCAN had relaxed the crystal to 20.22 Å³ per atom.", "Band gap (r²SCANh): none, so it is a metal."]}, "run_times": {"this_calculation": ["Our DFT code, r²SCAN single point, 6 runs (3 atoms): from 5 s (147 k-points, spin-polarised) to 14 s (3,888 k-points) on 4 vCPUs (Intel Xeon), summing to 40 s.", "Our DFT code, r²SCAN relaxation (3 atoms, 600 k-points, 7 steps): 9 s on 4 vCPUs (Intel Xeon).", "Our DFT code, r²SCAN relaxation (3 atoms, 3,888 k-points, 6 steps): 13 s on 16 vCPUs (Intel Xeon).", "Our DFT code, r²SCANh relaxation (3 atoms, 432 k-points, 4 steps): 75 s on 16 vCPUs (AMD EPYC).", "Together these used 27 vCPU-minutes."]}}